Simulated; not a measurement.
{"formula": "BaCu3Zn9", "space_group": "C2/m", "property": "optical response and colour of a metal", "method": {"name": "r²SCAN", "program": "dft", "known_error": "In our tests on 21 metals, its reflectance near 633 nm missed the measured one by 4 percentage points in the median, but by 19 to 28 in copper, TiN and AuAl₂, and in an earlier test by 38 in VN."}, "notes": ["The spectrum is that of independent particles, without local fields or spin–orbit coupling. The free electrons' damping isn't calculated, but taken as 0.1 eV. The transitions between bands are smeared by 0.1 eV, and their lifetimes, which would smooth peaks and dips, are left out.", "A reflectance is a flat surface's at normal incidence, and the colour is that of its mirror reflection in daylight. They and ε are means over polarisations. The film is free-standing and has that mean ε, and the sunlight is AM1.5G. The sphere is far smaller than the wavelength, and a value for a range is a mean over photon energy.", "r²SCAN puts the filled d bands of Cu too high, so any transitions from them begin too low, in a true metal by some tenths of an eV.", "The lowest plasmon is taken as the first energy at which ε₁ rises through zero with an ε₂ under 2, or under 5 if that zero is sharp. The strongest peak of energy loss can lie far higher. Over 8 eV ε₁ often grazes zero, so the plasmon can be many eV wide, and another zero could have counted. Its energy hasn't been tested against measurement."], "values": {"unscreened_plasma_energy_of_free_electrons_eV": 5.04, "least_unscreened_plasma_energy_over_polarisations_eV": 4.69, "polarisation_of_plasmon_and_onset": "in the direction in which the crystal conducts best", "lowest_plasmon_eV": 11.55, "interband_onset_eV": null, "reflectance_percent": {"450 nm": 67, "550 nm": 70, "633 nm": 70, "650 nm": 71}, "permittivity_at_633_nm": {"ε1": -14, "ε2": 21}, "interband_ε2": {"0.5 eV": 126, "0.75 eV": 80, "1 eV": 47, "1.25 eV": 35, "1.5 eV": 28, "2 eV": 21, "3 eV": 10, "5 eV": 4.4}, "plasmonic_quality_−ε1/ε2_at_633_nm": 0.66, "colour_CIELAB": {"L*": 87, "a*": -1, "b*": 1, "C*": 2}, "sunlight_absorbed_by_an_opaque_piece_percent": 26, "daylight_through_a_10_nm_film_percent": 19, "width_of_hyperbolic_range_eV": 0.0, "absorption_of_a_small_sphere_in_water_um2_per_um3": {"400 to 700 nm": 14, "700 to 1350 nm": 3.2}, "mean_interband_ε2_from_800_to_2500_nm": 57}, "structure": {"cell": {"a": 4.919, "b": 13.086, "c": 6.752, "beta": 108.32}, "sites": [["Ba", "2a", 0, 0, 0], ["Cu", "2c", 0, 0, 0.5], ["Cu", "4e", 0.25, 0.25, 0], ["Zn", "2d", 0, 0.5, 0.5], ["Zn", "8j", 0.1083, 0.3747, 0.2396], ["Zn", "8j", 0.1502, 0.1793, 0.3528]], "relaxed_in": "r²SCAN", "starting_structure": "a calculated one from the Alexandria database"}, "ground_state": {"method": "r²SCAN", "program": "dft", "energy_above_hull_meV_per_atom": 99, "magnetic_order": "none"}, "notes_on_the_results": {"notes": ["The free electrons' plasma energy is 5.04 eV (5.7 at 4° from a, 4.7 along b and 4.7 nearly perpendicular to the ab plane). The plasmon is given for light polarised in the direction in which the crystal conducts best. With the transitions between bands, the lowest plasmon lies at 11.55 eV, where that polarisation's ε₁ rises through zero and ε₂, with the free electrons' part, is 1.0.", "For light polarised in the direction in which the crystal conducts best, the ε₂ of the transitions between bands is already over 1 at 0.3 eV, the lowest energy that is looked at, so no onset is given. A clear window, in which it stays under 1 just above the plasmon, is looked for only where the plasmon lies under 5 eV.", "At 633 nm, depending on the polarisation, the reflectance runs from 66 to 76%, a contrast of 9 points by the unrounded values.", "The absorption of a small sphere of it in water has no strong, clear peak between 0.5 and 5 eV, but rises to 117 μm² per μm³ by 5 eV. The sphere's plasmon needs ε₁ near −3.5 and a small ε₂."]}, "run_times": {"this_property": ["r²SCAN single point with independent-particle optics (13 atoms, 320 k-points, 158 bands, k·p interpolation between the k-points): 93 s on 16 vCPUs (Intel Xeon)."]}}